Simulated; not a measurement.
{"formula": "La5Ir2Pt", "space_group": "Cmcm", "property": "Mössbauer parameters", "of": {"nucleus": "193Ir"}, "method": {"name": "r²SCAN", "program": "dft", "known_error": "These runs use's own PAW data, which differ from the ground state's."}, "notes": ["Spin–orbit coupling is left out, which can move the gradients at and beside Ir and Pt. In our tests it moved some heavy elements' by next to nothing, and Bi's in Bi₂Se₃ by over half."], "structure": {"cell": {"a": 5.758, "b": 13.413, "c": 14.252}, "sites": [["La", "4c", 0, 0.2418, 0.25], ["La", "8f", 0, 0.0527, 0.6152], ["La", "8f", 0, 0.3313, 0.5637], ["Ir", "8f", 0, 0.1476, 0.0591], ["Pt", "4c", 0, 0.7816, 0.25]], "relaxed_in": "r²SCAN", "starting_structure": "a calculated one from the Alexandria database"}, "values": {"sites": {"Ir": {"isomer_shift_mm_per_s": 3.7, "quadrupole_splitting_mm_per_s": -1.34, "Vzz_1e21_V_per_m2": -8.55, "asymmetry": 0.33, "Vzz_axis": "at 59° to its shortest bond (to La)"}}}, "ground_state": {"method": "r²SCAN", "program": "dft", "energy_above_hull_meV_per_atom": 71, "magnetic_order": "none"}, "notes_on_the_results": {"notes": ["The parameters are for atoms at rest. Velocities are for the γ ray of 73 keV. The splitting has the sign of eQVzz, for the ground level's tabulated quadrupole moment Q of +751 mb (Stone, IAEA, INDC(NDS)-0833, 2021).", "By Löwdin's projections in the DFT code, Ir's d orbitals hold 8.12 electrons, and dxy + dx²−y² − (dxz + dyz)/2 − dz² is −0.04, with z along the axis of Vzz. These counts move charge from anions to cations, so they compare only between sites with like neighbours, and to about 0.03 electron. A positive imbalance makes Vzz more positive, but uneven p orbitals, which aren't counted, often outweigh it.", "The isomer shift is against Ir metal, from the density at the nucleus by a straight line that is fitted to the measured shifts of 7 sites. So few sites make the known error itself unsure, and five of them are complex ions, which we calculated in salts of our own choice."]}, "run_times": {"this_property": ["r²SCAN single point with electric field gradients (16 atoms, 384 k-points): 7.5 min on 4 vCPUs (Intel Xeon).", "r²SCAN single point with electric field gradients on a coarser k-mesh as a check (16 atoms, 180 k-points): 3.0 min on 4 vCPUs (Intel Xeon).", "r²SCAN single point (16 atoms, 180 k-points): 41 s on 16 vCPUs (Intel Xeon).", "Together these used 53 vCPU-minutes."]}}